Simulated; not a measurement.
{"series": "on α-cristobalite SiO₂(101) with 4.9 single silanols per nm²: first SiH₂(NHtBu)₂ binds at O–H and loses NHtBu as tBuNH₂; and in this step a molecule puts one oxygen into the grafted atom's bond to H", "what_changes": "the molecule", "about": "These values are gathered from the members' own records, and the series may have further members that aren't given here. A pair of members is compared in the methods that have both. The methods disagree on it if two put it in opposite orders, each by more than any stated margin, and it's otherwise too close to tell if one is within that margin. Signs are counted likewise. A percentage is null where the mean size is within the margin. Agreement between methods doesn't show that they're right.", "quantities": [{"quantity": "the barrier from the lowest earlier minimum on the surface to the saddle, in eV", "methods_and_checks": ["Plane-wave PAW DFT on slabs in VASP 6.6.1, with no zero-point terms. A learned potential proposed the structures, r²SCAN+rVV10 converged them, and any other method is a single point on those. This sort of step hasn't been checked against measurements. Where 17 of our saddles' energies from the gas were set against experiments, mostly for small molecules on silicon and metals, r²SCAN+rVV10 was off by 0.38 eV on average (70% of their mean size), and too low in 16. On the same structures the error was 0.30 eV (55%) in rev-vdW-DF2, 0.28 eV (51%) in RPBE. These checks, and any counts of repeated searches, are from calculations in our DFT code, another code. On our DFT code's structures for 81 cases, VASP's barriers and energies differed from that code's by a mean 0.016 eV in r²SCAN+rVV10 (1.4% of their mean size), by 0.009 eV or less in HSE06-D3(BJ) and RPBE (under 1%), and by 0.031 eV in rev-vdW-DF2 (3%). In the 38 quickest of 64 cases that were repeated whole, r²SCAN+rVV10's values differed by a median 0.013 eV (1%). But three of those searches ended with another path or site, and had values up to fourfold, or 1.5 eV, apart. RPBE has no dispersion term, so can put a state that dispersion binds, as it does a large adsorbed molecule, far too high. The methods' agreement is therefore also counted without it. A value “on a cluster” is a hybrid's on the slab, corrected to the named method on a cluster that is cut from it, and so isn't independent of that hybrid's."], "members": [{"member": "H₂O₂", "r²SCAN+rVV10": 1.13, "HSE06-D3(BJ)": 1.62, "rev-vdW-DF2": 1.0, "RPBE": 1.18}, {"member": "N₂O", "note": "Its own record lists a doubt.", "r²SCAN+rVV10": 2.09, "CCSD(T) on a cluster": 2.17, "HSE06-D3(BJ)": 2.22, "rev-vdW-DF2": 1.91, "RPBE": 1.96, "ωB97M-V on a cluster": 2.12}], "agreement": {"margin": 0.03, "all methods but RPBE and CCSD(T) on a cluster and ωB97M-V on a cluster": {"on_each_member's_sign": {"agree": 2, "disagree": 0}, "on_each_pair's_order": {"agree": 1, "disagree": 0}}, "all methods": {"on_each_member's_sign": {"agree": 2, "disagree": 0}, "on_each_pair's_order": {"agree": 1, "disagree": 0}}, "HSE06-D3(BJ) against r²SCAN+rVV10": {"on_each_member's_sign": {"agree": 2, "disagree": 0}, "on_each_pair's_order": {"agree": 1, "disagree": 0}, "mean_difference": 0.31, "mean_absolute_difference_as_percent_of_the_mean_size": 19.3, "mean_absolute_difference_in_changes_between_members_as_percent_of_their_mean_size": 37.5}, "rev-vdW-DF2 against r²SCAN+rVV10": {"on_each_member's_sign": {"agree": 2, "disagree": 0}, "on_each_pair's_order": {"agree": 1, "disagree": 0}, "mean_difference": -0.155, "mean_absolute_difference_as_percent_of_the_mean_size": 9.6, "mean_absolute_difference_in_changes_between_members_as_percent_of_their_mean_size": 5.2}, "RPBE against r²SCAN+rVV10": {"on_each_member's_sign": {"agree": 2, "disagree": 0}, "on_each_pair's_order": {"agree": 1, "disagree": 0}, "mean_difference": -0.04, "mean_absolute_difference_as_percent_of_the_mean_size": 5.6, "mean_absolute_difference_in_changes_between_members_as_percent_of_their_mean_size": 18.7}}}, {"quantity": "the largest rise on the whole way from the reactants to the products, any desorption included, in eV", "methods_and_checks": ["Plane-wave PAW DFT on slabs in VASP 6.6.1, with no zero-point terms. A learned potential proposed the structures, r²SCAN+rVV10 converged them, and any other method is a single point on those. This sort of step hasn't been checked against measurements. Where 17 of our saddles' energies from the gas were set against experiments, mostly for small molecules on silicon and metals, r²SCAN+rVV10 was off by 0.38 eV on average (70% of their mean size), and too low in 16. On the same structures the error was 0.30 eV (55%) in rev-vdW-DF2, 0.28 eV (51%) in RPBE. These checks, and any counts of repeated searches, are from calculations in our DFT code, another code. On our DFT code's structures for 81 cases, VASP's barriers and energies differed from that code's by a mean 0.016 eV in r²SCAN+rVV10 (1.4% of their mean size), by 0.009 eV or less in HSE06-D3(BJ) and RPBE (under 1%), and by 0.031 eV in rev-vdW-DF2 (3%). In the 38 quickest of 64 cases that were repeated whole, r²SCAN+rVV10's values differed by a median 0.013 eV (1%). But three of those searches ended with another path or site, and had values up to fourfold, or 1.5 eV, apart. RPBE has no dispersion term, so can put a state that dispersion binds, as it does a large adsorbed molecule, far too high. The methods' agreement is therefore also counted without it. A value “on a cluster” is a hybrid's on the slab, corrected to the named method on a cluster that is cut from it, and so isn't independent of that hybrid's."], "members": [{"member": "H₂O₂", "r²SCAN+rVV10": 1.13, "HSE06-D3(BJ)": 1.62, "rev-vdW-DF2": 1.0, "RPBE": 1.18}, {"member": "N₂O", "note": "Its own record lists a doubt.", "r²SCAN+rVV10": 2.09, "CCSD(T) on a cluster": 2.17, "HSE06-D3(BJ)": 2.22, "rev-vdW-DF2": 1.91, "RPBE": 2.15, "ωB97M-V on a cluster": 2.12}], "agreement": {"margin": 0.03, "all methods but RPBE and CCSD(T) on a cluster and ωB97M-V on a cluster": {"on_each_member's_sign": {"agree": 2, "disagree": 0}, "on_each_pair's_order": {"agree": 1, "disagree": 0}}, "all methods": {"on_each_member's_sign": {"agree": 2, "disagree": 0}, "on_each_pair's_order": {"agree": 1, "disagree": 0}}, "HSE06-D3(BJ) against r²SCAN+rVV10": {"on_each_member's_sign": {"agree": 2, "disagree": 0}, "on_each_pair's_order": {"agree": 1, "disagree": 0}, "mean_difference": 0.31, "mean_absolute_difference_as_percent_of_the_mean_size": 19.3, "mean_absolute_difference_in_changes_between_members_as_percent_of_their_mean_size": 37.5}, "rev-vdW-DF2 against r²SCAN+rVV10": {"on_each_member's_sign": {"agree": 2, "disagree": 0}, "on_each_pair's_order": {"agree": 1, "disagree": 0}, "mean_difference": -0.155, "mean_absolute_difference_as_percent_of_the_mean_size": 9.6, "mean_absolute_difference_in_changes_between_members_as_percent_of_their_mean_size": 5.2}, "RPBE against r²SCAN+rVV10": {"on_each_member's_sign": {"agree": 2, "disagree": 0}, "on_each_pair's_order": {"agree": 1, "disagree": 0}, "mean_difference": 0.055, "mean_absolute_difference_as_percent_of_the_mean_size": 3.4, "mean_absolute_difference_in_changes_between_members_as_percent_of_their_mean_size": 1.0}}}, {"quantity": "the saddle's energy from the gas, in eV", "methods_and_checks": ["Plane-wave PAW DFT on slabs in VASP 6.6.1, with no zero-point terms. A learned potential proposed the structures, r²SCAN+rVV10 converged them, and any other method is a single point on those. This sort of step hasn't been checked against measurements. Where 17 of our saddles' energies from the gas were set against experiments, mostly for small molecules on silicon and metals, r²SCAN+rVV10 was off by 0.38 eV on average (70% of their mean size), and too low in 16. On the same structures the error was 0.30 eV (55%) in rev-vdW-DF2, 0.28 eV (51%) in RPBE. These checks, and any counts of repeated searches, are from calculations in our DFT code, another code. On our DFT code's structures for 81 cases, VASP's barriers and energies differed from that code's by a mean 0.016 eV in r²SCAN+rVV10 (1.4% of their mean size), by 0.009 eV or less in HSE06-D3(BJ) and RPBE (under 1%), and by 0.031 eV in rev-vdW-DF2 (3%). In the 38 quickest of 64 cases that were repeated whole, r²SCAN+rVV10's values differed by a median 0.013 eV (1%). But three of those searches ended with another path or site, and had values up to fourfold, or 1.5 eV, apart. RPBE has no dispersion term, so can put a state that dispersion binds, as it does a large adsorbed molecule, far too high. The methods' agreement is therefore also counted without it. A value “on a cluster” is a hybrid's on the slab, corrected to the named method on a cluster that is cut from it, and so isn't independent of that hybrid's."], "members": [{"member": "H₂O₂", "r²SCAN+rVV10": 0.37, "HSE06-D3(BJ)": 0.88, "rev-vdW-DF2": 0.28, "RPBE": 0.87}, {"member": "N₂O", "note": "Its own record lists a doubt.", "r²SCAN+rVV10": 1.76, "CCSD(T) on a cluster": 1.88, "HSE06-D3(BJ)": 1.94, "rev-vdW-DF2": 1.66, "RPBE": 2.15, "ωB97M-V on a cluster": 1.83}], "agreement": {"margin": 0.03, "all methods but RPBE and CCSD(T) on a cluster and ωB97M-V on a cluster": {"on_each_member's_sign": {"agree": 2, "disagree": 0}, "on_each_pair's_order": {"agree": 1, "disagree": 0}}, "all methods": {"on_each_member's_sign": {"agree": 2, "disagree": 0}, "on_each_pair's_order": {"agree": 1, "disagree": 0}}, "HSE06-D3(BJ) against r²SCAN+rVV10": {"on_each_member's_sign": {"agree": 2, "disagree": 0}, "on_each_pair's_order": {"agree": 1, "disagree": 0}, "mean_difference": 0.345, "mean_absolute_difference_as_percent_of_the_mean_size": 32.4, "mean_absolute_difference_in_changes_between_members_as_percent_of_their_mean_size": 23.7}, "rev-vdW-DF2 against r²SCAN+rVV10": {"on_each_member's_sign": {"agree": 2, "disagree": 0}, "on_each_pair's_order": {"agree": 1, "disagree": 0}, "mean_difference": -0.095, "mean_absolute_difference_as_percent_of_the_mean_size": 8.9, "mean_absolute_difference_in_changes_between_members_as_percent_of_their_mean_size": 0.7}, "RPBE against r²SCAN+rVV10": {"on_each_member's_sign": {"agree": 2, "disagree": 0}, "on_each_pair's_order": {"agree": 1, "disagree": 0}, "mean_difference": 0.445, "mean_absolute_difference_as_percent_of_the_mean_size": 41.8, "mean_absolute_difference_in_changes_between_members_as_percent_of_their_mean_size": 7.9}}}, {"quantity": "the adsorption energy, in eV", "methods_and_checks": ["Plane-wave PAW DFT on slabs in VASP 6.6.1, with no zero-point terms. A learned potential proposed the structures, r²SCAN+rVV10 converged them, and any other method is a single point on those. This sort of step hasn't been checked against measurements. Where 17 of our saddles' energies from the gas were set against experiments, mostly for small molecules on silicon and metals, r²SCAN+rVV10 was off by 0.38 eV on average (70% of their mean size), and too low in 16. On the same structures the error was 0.30 eV (55%) in rev-vdW-DF2, 0.28 eV (51%) in RPBE. These checks, and any counts of repeated searches, are from calculations in our DFT code, another code. On our DFT code's structures for 81 cases, VASP's barriers and energies differed from that code's by a mean 0.016 eV in r²SCAN+rVV10 (1.4% of their mean size), by 0.009 eV or less in HSE06-D3(BJ) and RPBE (under 1%), and by 0.031 eV in rev-vdW-DF2 (3%). In the 38 quickest of 64 cases that were repeated whole, r²SCAN+rVV10's values differed by a median 0.013 eV (1%). But three of those searches ended with another path or site, and had values up to fourfold, or 1.5 eV, apart. RPBE has no dispersion term, so can put a state that dispersion binds, as it does a large adsorbed molecule, far too high. The methods' agreement is therefore also counted without it. A value “on a cluster” is a hybrid's on the slab, corrected to the named method on a cluster that is cut from it, and so isn't independent of that hybrid's."], "members": [{"member": "H₂O₂", "r²SCAN+rVV10": -0.76, "CCSD(T) on a cluster": -0.73, "HSE06-D3(BJ)": -0.74, "rev-vdW-DF2": -0.73, "RPBE": -0.31, "ωB97M-V on a cluster": -0.73}, {"member": "N₂O", "note": "Its own record lists a doubt.", "r²SCAN+rVV10": -0.32, "CCSD(T) on a cluster": -0.29, "HSE06-D3(BJ)": -0.27, "rev-vdW-DF2": -0.24, "RPBE": 0.2, "ωB97M-V on a cluster": -0.29}], "agreement": {"margin": 0.03, "all methods but CCSD(T) on a cluster and RPBE and ωB97M-V on a cluster": {"on_each_member's_sign": {"agree": 2, "disagree": 0}, "on_each_pair's_order": {"agree": 1, "disagree": 0}}, "all methods": {"on_each_member's_sign": {"agree": 1, "disagree": 1}, "on_each_pair's_order": {"agree": 1, "disagree": 0}}, "HSE06-D3(BJ) against r²SCAN+rVV10": {"on_each_member's_sign": {"agree": 2, "disagree": 0}, "on_each_pair's_order": {"agree": 1, "disagree": 0}, "mean_difference": 0.035, "mean_absolute_difference_as_percent_of_the_mean_size": 6.5, "mean_absolute_difference_in_changes_between_members_as_percent_of_their_mean_size": 6.8}, "rev-vdW-DF2 against r²SCAN+rVV10": {"on_each_member's_sign": {"agree": 2, "disagree": 0}, "on_each_pair's_order": {"agree": 1, "disagree": 0}, "mean_difference": 0.055, "mean_absolute_difference_as_percent_of_the_mean_size": 10.2, "mean_absolute_difference_in_changes_between_members_as_percent_of_their_mean_size": 11.4}, "CCSD(T) on a cluster against r²SCAN+rVV10": {"on_each_member's_sign": {"agree": 2, "disagree": 0}, "on_each_pair's_order": {"agree": 1, "disagree": 0}, "mean_difference": 0.03, "mean_absolute_difference_as_percent_of_the_mean_size": 5.6, "mean_absolute_difference_in_changes_between_members_as_percent_of_their_mean_size": 0.0}, "RPBE against r²SCAN+rVV10": {"on_each_member's_sign": {"agree": 1, "disagree": 1}, "on_each_pair's_order": {"agree": 1, "disagree": 0}, "mean_difference": 0.485, "mean_absolute_difference_as_percent_of_the_mean_size": 89.8, "mean_absolute_difference_in_changes_between_members_as_percent_of_their_mean_size": 15.9}, "ωB97M-V on a cluster against r²SCAN+rVV10": {"on_each_member's_sign": {"agree": 2, "disagree": 0}, "on_each_pair's_order": {"agree": 1, "disagree": 0}, "mean_difference": 0.03, "mean_absolute_difference_as_percent_of_the_mean_size": 5.6, "mean_absolute_difference_in_changes_between_members_as_percent_of_their_mean_size": 0.0}}}, {"quantity": "the reaction energy, in eV", "methods_and_checks": ["Plane-wave PAW DFT on slabs in VASP 6.6.1, with no zero-point terms. A learned potential proposed the structures, r²SCAN+rVV10 converged them, and any other method is a single point on those. This sort of step hasn't been checked against measurements. Where 17 of our saddles' energies from the gas were set against experiments, mostly for small molecules on silicon and metals, r²SCAN+rVV10 was off by 0.38 eV on average (70% of their mean size), and too low in 16. On the same structures the error was 0.30 eV (55%) in rev-vdW-DF2, 0.28 eV (51%) in RPBE. These checks, and any counts of repeated searches, are from calculations in our DFT code, another code. On our DFT code's structures for 81 cases, VASP's barriers and energies differed from that code's by a mean 0.016 eV in r²SCAN+rVV10 (1.4% of their mean size), by 0.009 eV or less in HSE06-D3(BJ) and RPBE (under 1%), and by 0.031 eV in rev-vdW-DF2 (3%). In the 38 quickest of 64 cases that were repeated whole, r²SCAN+rVV10's values differed by a median 0.013 eV (1%). But three of those searches ended with another path or site, and had values up to fourfold, or 1.5 eV, apart. RPBE has no dispersion term, so can put a state that dispersion binds, as it does a large adsorbed molecule, far too high. The methods' agreement is therefore also counted without it. A value “on a cluster” is a hybrid's on the slab, corrected to the named method on a cluster that is cut from it, and so isn't independent of that hybrid's."], "members": [{"member": "H₂O₂", "r²SCAN+rVV10": -4.97, "HSE06-D3(BJ)": -4.91, "rev-vdW-DF2": -4.66, "RPBE": -4.42}, {"member": "N₂O", "note": "Its own record lists a doubt.", "r²SCAN+rVV10": -4.23, "CCSD(T) on a cluster": -4.8, "HSE06-D3(BJ)": -4.29, "rev-vdW-DF2": -3.92, "RPBE": -3.68, "ωB97M-V on a cluster": -4.81}], "agreement": {"margin": 0.03, "all methods but RPBE and CCSD(T) on a cluster and ωB97M-V on a cluster": {"on_each_member's_sign": {"agree": 2, "disagree": 0}, "on_each_pair's_order": {"agree": 1, "disagree": 0}}, "all methods": {"on_each_member's_sign": {"agree": 2, "disagree": 0}, "on_each_pair's_order": {"agree": 1, "disagree": 0}}, "HSE06-D3(BJ) against r²SCAN+rVV10": {"on_each_member's_sign": {"agree": 2, "disagree": 0}, "on_each_pair's_order": {"agree": 1, "disagree": 0}, "mean_difference": 0.0, "mean_absolute_difference_as_percent_of_the_mean_size": 1.3, "mean_absolute_difference_in_changes_between_members_as_percent_of_their_mean_size": 16.2}, "rev-vdW-DF2 against r²SCAN+rVV10": {"on_each_member's_sign": {"agree": 2, "disagree": 0}, "on_each_pair's_order": {"agree": 1, "disagree": 0}, "mean_difference": 0.31, "mean_absolute_difference_as_percent_of_the_mean_size": 6.7, "mean_absolute_difference_in_changes_between_members_as_percent_of_their_mean_size": 0.0}, "RPBE against r²SCAN+rVV10": {"on_each_member's_sign": {"agree": 2, "disagree": 0}, "on_each_pair's_order": {"agree": 1, "disagree": 0}, "mean_difference": 0.55, "mean_absolute_difference_as_percent_of_the_mean_size": 12.0, "mean_absolute_difference_in_changes_between_members_as_percent_of_their_mean_size": 0.0}}}]}